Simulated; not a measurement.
{"formula": "Bi3InSn2Se8", "space_group": "C2/m", "property": "point defect", "of": {"defect": "Se vacancy", "site": ["Se", "4i", 0.1184, 0, 0.4648]}, "method": {"name": "HSE06 supercell at one k-point, with the atoms held where r²SCAN+rVV10 left them after a search in PBEsol, and corrected for its size", "program": "VASP 6.6.1, with our DFT code for the band gap and the permittivities, and pydefect 0.10.1 for the correction", "known_error": "Seven anion vacancies' levels were 0.5 eV from measured ones on average."}, "notes": ["A shallow level's depth isn't the hybrid's own, since the model takes its mass and permittivity from the study in r²SCAN.", "The remaining notes are on the crystal's structure and ground state.", "Without spin–orbit coupling, the gap in r²SCAN+rVV10 of a compound of Pb, Bi or Po can be far wider than the real one, as it is in PbTe and Bi₂Te₃.", "With spin–orbit coupling a gap in r²SCAN+rVV10 is usually too narrow, so it needn't be nearer the real one than the gap without."], "caution": "Some of these results are doubtful; see the notes after them.", "structure": {"cell": {"a": 13.636, "b": 4.123, "c": 15.429, "beta": 114.09}, "sites": [["Bi", "2a", 0, 0, 0], ["Bi", "4i", 0.3495, 0, 0.1396], ["In", "2d", 0, 0.5, 0.5], ["Sn", "4i", 0.2819, 0, 0.6428], ["Se", "4i", 0.0028, 0, 0.1918], ["Se", "4i", 0.1184, 0, 0.4648], ["Se", "4i", 0.3354, 0, 0.9365], ["Se", "4i", 0.3397, 0, 0.3209]], "relaxed_in": "r²SCAN+rVV10", "starting_structure": "a calculated one from the Open Quantum Materials Database"}, "values": {"host_band_gap_eV": 0.65, "stable_charges": [2, 1, 0], "further_charges_may_be_stable": true, "transition_levels": [{"charges": "+2/+1", "above_valence_band_eV": 0.65, "below_conduction_band_eV": 0.0, "kind": "shallow donor"}, {"charges": "+1/0", "above_valence_band_eV": 0.65, "below_conduction_band_eV": 0.0, "kind": "shallow donor"}]}, "ground_state": {"method": "r²SCAN+rVV10", "program": "our DFT code", "energy_above_hull_meV_per_atom": 8, "magnetic_order": "none"}, "notes_on_the_results": {"notes": ["Charges from +2 to 0 were calculated, in a supercell of 70 atoms whose images lie 12.4 Å apart. There, at one mean-value k-point, away from Γ, VASP relaxed ten defect structures with PBEsol, and then, with r²SCAN+rVV10, the best at each charge that the defect held. A relaxation stops, often at its first step in the second functional, once it is predicted to gain under 4 meV more in the first or 8 meV in the second, and that gain is counted. One that runs out of steps may have up to 50 meV left. The size correction (after Kumagai and Oba) uses a static permittivity of 26 to 69 by axis. Of three sites it is on the one that is lowest at a charge of +2, by 0.06 and 0.59 eV in PBEsol. Its other charges were started only there, and on another site its levels may differ. Of the four sites that Se has, only three were calculated.", "VASP then ran HSE06 on three of the defect's structures and on the perfect cell, with the atoms held. Those are the states that were stable in r²SCAN or might become so, and the hybrid hasn't tested any other charge. The valence-band top is the perfect cell's highest level, moved by r²SCAN's step from its k-point to the true top, and the gap of 0.7 eV is HSE06's by our DFT code. Spin–orbit coupling is left out, and may narrow that gap by up to about 1 eV.", "As the Fermi level rises through the gap, the defect's charge goes from +2 to +1, then 0. (+2/+1) is shallow: no deeper state of its electron was found, and a hydrogen-like model with a calculated band mass of 0.18 free-electron masses binds it by under 0.01 eV. (+1/0) is shallow: no deeper state of its electron was found, and a hydrogen-like model with a calculated band mass of 0.18 free-electron masses binds it by under 0.01 eV. No negative state was found to be stable in the gap.", "Counting from the valence-band top, the study from r²SCAN+rVV10's energies, in the same gap, has (+2/+1) shallow, under 0.01 eV from the conduction-band bottom by a hydrogen-like model; (+1/0) shallow, under 0.01 eV from the conduction-band bottom by a hydrogen-like model.", "At a charge of +2, its 3 nearest Sn (at first 2.74 to 3.27 Å away) move by 0.1 to 0.5 Å outwards, and its 2 nearest In (at first 2.80 Å away) move about 0.35 Å outwards.", "In HSE06 some of the charge is in a band at a charge of +1, so that state is left out.", "No run was made at a negative charge, since the search stops where PBEsol shows no level of the defect's own for more electrons, so such a state isn't ruled out.", "These further numbers aren't settled. A state at a charge of +1 isn't counted, since some of the charge is in a band. If it is counted, then by HSE06's own states, at +2, +1 and 0, (+2/+1) lies 0.48 eV inside the conduction band. The energy of so spread an electron depends on the cell. At its one k-point, the perfect crystal's lowest empty level lies 0.64 eV above the conduction-band bottom, and the electron gains up to 0.07 eV by exchange with itself.", "The remaining notes are on the crystal's structure and ground state.", "Spin–orbit coupling takes the ground state's density of states at the Fermi level from 0.00 to 0.03 per eV per atom."]}, "run_times": {"this_property": ["Our DFT code, r²SCAN single point (14 atoms, 36 k-points): 12 s on 4 vCPUs (AMD EPYC).", "Our DFT code, r²SCAN single point (14 atoms, 135 k-points): 10 s on 16 vCPUs (Intel Xeon).", "Our DFT code, r²SCAN single point with band energies, 3 runs (14 atoms, 80 k-points): from 26 s (bands at 10 k-points) to 75 s (bands at 98 k-points) on 4 vCPUs (Intel Xeon), summing to 2.2 min.", "Our DFT code, r²SCAN single point with band energies, 3 runs (14 atoms): from 7 s (64 k-points, bands at 4 k-points) to 15 s (80 k-points, bands at 10 k-points) on 16 vCPUs, summing to 32 s.", "Our DFT code, HSE06 single point with band energies (14 atoms, 40 k-points, bands at 4 k-points): 3.2 min on 32 vCPUs (AMD EPYC).", "Our DFT code, r²SCAN DFPT Γ-point phonons, permittivity and Born charges with their ground state (14 atoms, 135 k-points, 270-point k-mesh for the density and further k-points of its own for the field's response): 5.9 min on 16 vCPUs (AMD EPYC).", "pydefect, finite-size charge corrections, 10 runs: 2 to 3 s each on 4 vCPUs, summing to 23 s.", "Its runs, timed or not, include those on the perfect crystal, and the semilocal search for the defect's structures."]}}